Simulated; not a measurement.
{"formula": "RuIrCu", "space_group": "P4/nmm", "property": "relaxed structure and formation energy", "method": {"name": "r²SCAN", "program": "dft", "known_error": "On alloys and other crystals with few anions or none in our tests, it missed measured formation enthalpies by 0.05 eV per atom and volumes by 1.5% on average. Its competing phases and elements may have used any of our builds. Put on one zero, their energies agreed within 0.13 meV per atom in nine of ten, but about one magnetic run in fifty ended in another state."}, "notes": ["A learned potential took the relaxation's first steps, and DFT finished it. No distortion of lower symmetry was looked for, except any that an order of spins or orbitals brings, so the crystal may be unstable against one.", "The values with spin–orbit coupling rest on a further run, with no atom moved. All the others leave it out.", "The hull is built from a list of measured and predicted phases of these elements, in the same method. Most of those were relaxed by a learned potential and then loosely by DFT, which in a few left the potential's cell as it was.", "In our tests the cohesive energies of 22 transition metals missed by 0.4 eV per atom on average, and a compound carries its elements' errors in proportion.", "The states at the Fermi level are averaged over about 0.1 eV.", "The formation energy is relative to hcp Ru, fcc Ir and fcc Cu.", "Our list of phases has no other structure of this formula, so none was compared."], "structure": {"origin_choice": 2, "cell": {"a": 2.696, "c": 10.866}, "sites": [["Ru", "2c", 0.25, 0.25, 0.0914], ["Ir", "2c", 0.25, 0.25, 0.7424], ["Cu", "2c", 0.25, 0.25, 0.4262]], "relaxed_in": "r²SCAN", "before_relaxation": {"source": "a calculated one from the Alexandria database", "space_group": "P4/nmm", "origin_choice": 2, "cell": {"a": 2.717, "c": 11.037}, "sites": [["Ru", "2c", 0.25, 0.25, 0.09], ["Ir", "2c", 0.25, 0.25, 0.7437], ["Cu", "2c", 0.25, 0.25, 0.4247]]}}, "values": {"formation_energy_eV_per_atom": 0.042, "energy_above_hull_meV_per_atom": 77, "cohesive_energy_eV_per_atom": 5.73, "band_gap_eV": 0.0, "states_at_fermi_level_per_eV_per_atom": 0.74, "unenhanced_sommerfeld_coefficient_mJ_per_K2_per_mol_of_atoms": 1.75, "density_g_per_cm3": 15.01, "volume_Å3_per_atom": 13.16, "magnetic_order": "none", "formation_energy_with_spin_orbit_eV_per_atom": 0.036, "band_gap_with_spin_orbit_eV": 0.0, "states_at_fermi_level_with_spin_orbit_per_eV_per_atom": 0.72, "dimensions_of_bonding": 3, "is_polar": false, "nearest_neighbours_Å": {"Cu–Cu": 2.49, "Ru–Ir": 2.63}, "neighbours": {"Ru": "4 Ir at 2.63 Å and 8 Ru (4 at 2.70 and 4 at 2.75 Å) [cuboctahedron]", "Ir": "4 Ru at 2.63 Å, 4 Cu at 2.64 Å and 4 Ir at 2.70 Å [cuboctahedron]", "Cu": "8 Cu (4 at 2.49 and 4 at 2.70 Å) and 4 Ir at 2.64 Å [cuboctahedron]"}, "shortest_distances_of_other_pairs_Å": {"Ru–Cu": 3.64}, "lowest_mixture_of_other_formulas": [{"formula": "RuIr", "space_group": "Pmma", "share_of_atoms": 0.667, "formation_energy_eV_per_atom": -0.052, "structure_is_from": "our own calculations"}, {"formula": "Cu", "share_of_atoms": 0.333}], "energy_above_that_mixture_meV_per_atom": 77}, "notes_on_the_results": {"notes": ["No lower state came from starting with parallel or opposed spins."]}, "run_times": {"relaxation_and_ground_state": ["The learned potential PET-MAD, first guess at the structure, which DFT may not use (6 atoms): 11 s on 4 vCPUs (Intel Xeon).", "r²SCAN single point, 15 runs: from 7 s (6 atoms, 392 k-points, light settings) to 57 s (12 atoms, 200 k-points, spin-polarised, light settings) on 4 vCPUs, summing to 6.2 min.", "r²SCAN single point (12 atoms, 200 k-points, spin-polarised, light settings): 10 s on 16 vCPUs (AMD EPYC).", "r²SCAN relaxation (6 atoms, 484 k-points, 6 steps): 14 s on 4 vCPUs (AMD EPYC).", "r²SCAN relaxation (6 atoms, 1,176 k-points, 5 steps): 7 s on 16 vCPUs (AMD EPYC).", "r²SCAN single point with band energies (6 atoms, 600 k-points, bands at 255 k-points): 36 s on 4 vCPUs (Intel Xeon).", "r²SCAN single point with density of states (6 atoms, 363 k-points, 2,904-point k-mesh for the density of states): 22 s on 4 vCPUs (Intel Xeon).", "r²SCAN+SOC single point with density of states (6 atoms, 363 k-points, 2,904-point k-mesh for the density of states): 25 s on 16 vCPUs (Intel Xeon).", "Together these used 42 vCPU-minutes."]}}